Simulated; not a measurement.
{"formula": "LaZn3P3", "space_group": "P6_3/mmc", "property": "refractive index and optical absorption", "method": {"name": "r²SCAN by independent particles, moved to HSE06's gap, without excitons, local fields, phonons or spin–orbit coupling", "program": "dft", "known_error": "In our tests on 54 crystals with direct gaps over 1.2 eV, it missed the refractive index measured below the gap by 3% on average, while Abbe numbers were about a quarter too high, and absorption near the edge was often only half the measured."}, "notes": ["r²SCAN misplaces the f levels of La, so the transitions from or to them are unreliable."], "caution": "Some of these results are doubtful; see the notes after them.", "structure": {"cell": {"a": 4.048, "c": 20.195}, "sites": [["La", "2a", 0, 0, 0], ["Zn", "2c", "1/3", "2/3", 0.25], ["Zn", "4f", "1/3", "2/3", 0.6314], ["P", "2d", "1/3", "2/3", 0.75], ["P", "4f", "1/3", "2/3", 0.09]], "relaxed_in": "r²SCAN", "starting_structure": "a calculated one from the Materials Project"}, "values": {"refractive_index_at_long_wavelengths": 3.34, "electronic_permittivity": 11.2, "refractive_index_at_589_nm": 4.23, "refractive_index_at_589_nm_by_polarisation": {"across c": 3.99, "along c": 4.68}, "birefringence_at_long_wavelengths": 0.021, "birefringence_at_589_nm": 0.689, "abbe_number": null, "onset_of_direct_absorption_at_1_per_μm_eV": 1.87, "onset_above_band_gap_eV": 1.23, "onset_of_direct_absorption_at_10_per_μm_eV": 2.12, "direct_absorption_at_589_nm_per_μm": 9.4, "efficiency_of_an_ideal_solar_cell_0.5_μm_thick_by_direct_absorption_percent": 5.7}, "ground_state": {"method": "r²SCAN", "program": "dft", "energy_above_hull_meV_per_atom": 7, "magnetic_order": "none"}, "notes_on_the_results": {"notes": ["Every transition is moved up by 0.41 eV, which makes the least direct gap 1.76 eV, as in HSE06. The band gap in HSE06 is 0.64 eV, and without phonons nothing is absorbed between the two.", "The transition across r²SCAN's least direct gap, at Γ, is allowed: its Kane energy 2|p|²/m is 1.24 eV, as a mean over polarisations (1.9 across c and 0.00 along c). That is summed over the 2 transitions within about 0.03 eV of the lowest.", "Some polarisation reaches 1 per μm at 1.84 eV, and at 2.02 eV all of them do, a spread of 0.18 eV. By axis, it is first reached at 1.84 eV across c and 2.02 eV along c.", "Up to 9 eV, the mean ε₂, smoothed, has peaks of 19 at 3.1 eV and 16 at 5.0 eV.", "Light of 589 nm lies above the direct gap, so the index there is the real part of a complex one, which we haven't tested and which can change fast with the wavelength. The mean index rises by 0.0873 from 656 to 486 nm, for an Abbe number of 36.9, which doesn't count, since the crystal absorbs at or near those wavelengths.", "Sunlight (AM1.5G) offers 61.2 mA/cm² above the band gap of 0.64 eV, of which a film 500 nm thick on a mirror, with no reflection at its front, absorbs 18.6 by direct transitions. With only the radiative loss of a perfect absorber with that gap, a film's efficiency would be 5.7%. With so indirect a gap a real film also absorbs with a phonon's help, as silicon does, and could be far more efficient.", "The onsets share the error of HSE06's gap. In our tests on 27 semiconductors to which it gave under 1 eV, HSE06 missed the measured gap by 0.2 eV on average.", "The remaining notes are on the crystal's structure and ground state.", "The crystal lies 7 meV per atom above another structure of this formula, one built by analogy with a form of LaZn₃As₃, in space group Pnma.", "In r²SCAN, a gap as narrow as this crystal's is often half the real one, or less."]}, "run_times": {"this_property": ["HSE06 single point with band energies (14 atoms, 98 k-points, bands at 2 k-points): 69 s on 16 vCPUs (AMD EPYC).", "r²SCAN single point with independent-particle optics, 2 runs (14 atoms, 162 k-points): 27 s (1 k-point for the optics, 45 empty bands) and 9.8 min (80 empty bands) on 4 vCPUs (AMD EPYC).", "Together these used 59 vCPU-minutes."]}}